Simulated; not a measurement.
{"formula": "Rb3LaSm2S6", "space_group": "C2/m", "property": "refractive index and optical absorption", "method": {"name": "r²SCAN+rVV10 by independent particles, moved to HSE06's gap, without excitons, local fields, phonons or spin–orbit coupling", "program": "our DFT code", "known_error": "We have no test with 4f electrons held in the core, and in our tests on 54 other crystals with direct gaps over 1.2 eV, it missed the refractive index measured below the gap by 3% on average."}, "notes": ["The 4f electrons of Sm are held in the core, so every transition from or to them is missing, and the real crystal can absorb light below these onsets. r²SCAN+rVV10 misplaces the f levels of La, so the transitions from or to them are unreliable.", "The onsets share the error of HSE06's gap. In our tests on six semiconductors with 4f electrons in the core, HSE06's gap was narrower than the measured one, mostly an edge of absorption, by 0.35 eV on average and by up to 0.6.", "Coordinates of k are in the reciprocal axes of the conventional cell.", "The remaining notes are on the crystal's structure and ground state.", "Sm is calculated as trivalent, with its 4f electrons held in the core, so their moment and levels are left out. Its PAW file is pslibrary's, regenerated with an added f projector that was set by agreement with VASP.", "Sm's empty 4f level may really lie below the conduction band, and narrow the gap.", "The gap in r²SCAN+rVV10 is usually too narrow, unless a real 4f level lies inside it."], "structure": {"cell": {"a": 7.252, "b": 12.56, "c": 7.991, "beta": 107.62}, "sites": [["Rb", "2a", 0, 0, 0], ["Rb", "4g", 0, 0.3343, 0], ["La", "2d", 0, 0.5, 0.5], ["Sm", "4h", 0, 0.1667, 0.5], ["S", "4i", 0.2255, 0, 0.6986], ["S", "8j", 0.2367, 0.3296, 0.6987]], "relaxed_in": "r²SCAN+rVV10", "starting_structure": "a calculated one from the Alexandria database"}, "values": {"refractive_index_at_long_wavelengths": 2.15, "electronic_permittivity": 4.61, "refractive_index_at_589_nm": 2.25, "refractive_index_at_589_nm_by_polarisation": {"perpendicular to the ab plane": 2.16, "along b": 2.29, "along a": 2.29}, "birefringence_at_long_wavelengths": 0.101, "birefringence_at_589_nm": 0.127, "abbe_number": 14, "onset_of_direct_absorption_at_1_per_μm_eV": 3.65, "onset_above_band_gap_eV": 0.4, "onset_of_direct_absorption_at_10_per_μm_eV": 3.77, "direct_absorption_at_589_nm_per_μm": 0, "efficiency_of_an_ideal_solar_cell_0.5_μm_thick_by_direct_absorption_percent": 0.7}, "ground_state": {"method": "r²SCAN+rVV10", "program": "our DFT code", "energy_above_hull_meV_per_atom": 2, "magnetic_order_without_4f_moments": "none"}, "notes_on_the_results": {"notes": ["Every transition is moved up by 0.61 eV, which makes the least direct gap 3.53 eV, as in HSE06. The band gap in HSE06 is 3.26 eV, and without phonons nothing is absorbed between the two.", "The transition across r²SCAN+rVV10's least direct gap, at a point near k = (0.51, 0.34, −0.45), is forbidden or nearly so: its Kane energy 2|p|²/m is under 0.01 eV. The first transition at that point whose mean Kane energy is 1 eV or more lies 0.19 eV higher.", "The polarisations' onsets lie close together: their spread, from where one reaches 1 per μm to where all do, is 0.03 eV.", "Up to 11 eV, the mean ε₂, smoothed by 0.1 eV, has peaks of 5.6 at 4.5 eV, 4.5 at 5.2 eV and 7.1 at 7.3 eV."]}, "run_times": {"this_property": ["Our DFT code, HSE06 single point with band energies (12 atoms, 30 k-points, bands at 5 k-points): 2.8 min on 16 vCPUs (Intel Xeon).", "Our DFT code, r²SCAN+rVV10 single point with independent-particle optics (12 atoms, 48 k-points, 132 bands, k·p interpolation between the k-points): 2.0 min on 4 vCPUs (Intel Xeon).", "Our DFT code, r²SCAN+rVV10 single point with independent-particle optics (12 atoms, 48 k-points, 1 k-point for the optics, 49 empty bands): 47 s on 4 vCPUs (Intel Xeon).", "Together these used 56 vCPU-minutes."]}}